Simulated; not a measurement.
{"formula": "Ba2NiZn3Ge4", "space_group": "P-4m2", "property": "Bader charges", "method": {"name": "r²SCAN, with Bader's analysis of the density", "program": "our DFT code", "known_error": "In our tests on over 100 crystals, our DFT code's and VASP's mean charges of an element differed by 0.01 e in the median, and by about 0.3 e at most, in perchlorates, where our DFT code's match a calculation with all the electrons."}, "notes": ["Sites are numbered by element in the order of the structure's list, and are given only where an element's atoms differ by 0.05 e or more.", "A Bader charge is not an oxidation state: in a salt it's usually smaller, and in an alloy it also counts how the atoms share the space.", "Our own script averages the atoms' charges, and gives any maximum of the density on a bond between two like atoms of a non-metal or metalloid to those atoms.", "Electrons between the atoms, as in an electride, count as an atom's unless the density has a maximum there."], "structure": {"cell": {"a": 4.459, "c": 10.513}, "sites": [["Ba", "2g", 0, 0.5, 0.2444], ["Ni", "1a", 0, 0, 0], ["Zn", "1b", 0.5, 0.5, 0], ["Zn", "2g", 0, 0.5, 0.6323], ["Ge", "1c", 0.5, 0.5, 0.5], ["Ge", "1d", 0, 0, 0.5], ["Ge", "2g", 0, 0.5, 0.8852]], "relaxed_in": "r²SCAN", "starting_structure": "a calculated one from the Alexandria database"}, "values": {"mean_charges_e": {"Ba": 1.22, "Ni": -0.21, "Zn": 0.06, "Ge": -0.6}, "charges_of_unlike_sites_e": {"Zn1": 0.14, "Zn2": 0.02, "Ge1": -0.53, "Ge2": -0.51, "Ge3": -0.68}, "mean_basin_volumes_Å3": {"Ba": 25.0, "Ni": 16.5, "Zn": 16.6, "Ge": 23.2}}, "ground_state": {"method": "r²SCAN", "program": "our DFT code", "energy_above_hull_meV_per_atom": 83, "magnetic_order": "none"}, "run_times": {"this_property": ["Our DFT code, r²SCAN single point with Bader charges (10 atoms, 432 k-points): 52 s on 4 vCPUs (Intel Xeon)."]}}